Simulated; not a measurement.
{"formula": "Na3Sc2SbTe6", "space_group": "C2/m", "property": "Bader charges", "method": {"name": "r²SCAN+rVV10, with Bader's analysis of the density", "program": "our DFT code", "known_error": "In our tests on over 100 crystals, our DFT code's and VASP's mean charges of an element differed by 0.01 e in the median, and by about 0.3 e at most, in perchlorates, where our DFT code's match a calculation with all the electrons."}, "notes": ["A Bader charge is not an oxidation state: in a salt it's usually smaller, and in an alloy it also counts how the atoms share the space.", "Our own script averages the atoms' charges, and gives any maximum of the density on a bond between two like atoms of a non-metal or metalloid to those atoms.", "The values leave out spin–orbit coupling.", "The remaining notes are on the crystal's structure and ground state.", "The gap in r²SCAN+rVV10 is typically 20 to 30% too narrow, by our tests."], "structure": {"cell": {"a": 7.419, "b": 12.868, "c": 7.793, "beta": 108.57}, "sites": [["Na", "2a", 0, 0, 0], ["Na", "4g", 0, 0.3395, 0], ["Sc", "4h", 0, 0.1675, 0.5], ["Sb", "2d", 0, 0.5, 0.5], ["Te", "4i", 0.2317, 0, 0.7236], ["Te", "8j", 0.2465, 0.3289, 0.7255]], "relaxed_in": "r²SCAN+rVV10", "starting_structure": "a calculated one from the Alexandria database"}, "values": {"mean_charges_e": {"Na": 0.85, "Sc": 1.72, "Sb": 0.76, "Te": -1.12}, "mean_basin_volumes_Å3": {"Na": 10.1, "Sc": 12.0, "Sb": 23.9, "Te": 45.7}}, "ground_state": {"method": "r²SCAN+rVV10", "program": "our DFT code", "energy_above_hull_meV_per_atom": 2, "magnetic_order": "none"}, "run_times": {"this_property": ["Our DFT code, r²SCAN+rVV10 single point with Bader charges (12 atoms, 5×5×5 k-mesh): 11 s on 16 vCPUs (Intel Xeon)."]}}